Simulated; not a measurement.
{"formula": "Ba2V3O8(OH)", "space_group": "P2_1/m", "property": "electric field gradients and quadrupole couplings", "method": {"name": "r²SCAN+U (U = 1 eV on V)", "program": "dft", "known_error": "In our tests on 74 crystals, none a known magnet or with a U, 83 quadrupole couplings lay typically 10% from the measured ones, but small ones can be far off, and in four salts with nearly degenerate d orbitals Fe's Mössbauer splittings were mostly 1.6 to 3 times too large."}, "notes": ["The gradients are for atoms at rest. Vzz is the tensor's principal value of largest size. A coupling is the size of eQVzz/h, for the isotope's tabulated quadrupole moment Q (Stone, IAEA, INDC(NDS)-0833, 2021). A site's number counts its element's sites in the structure's order.", "The gradients are those of the magnetic state, whose order, uneven filling of the orbitals or slight distortion can give a site a gradient or an asymmetry that the structure's symmetry forbids. Where it makes a site's atoms differ, the largest is given. An NQR line leaves out the hyperfine field of that order, which would split it.", "Our tests had no ²H. Where water or a CH₃, NH₃ or NH₄ group turns, a measured coupling is an average, and can be far smaller.", "The remaining notes are on the crystal's structure and ground state.", "In our tests on oxides, the gap in r²SCAN with a U missed measured ones by 0.5 eV on average, and was about as often too wide as too narrow.", "r²SCAN+U can choose the wrong magnetic order, or give one to a crystal that really has none."], "caution": "Some of these results are doubtful; see the notes after them.", "structure": {"cell": {"a": 7.887, "b": 6.154, "c": 9.18, "beta": 112.9}, "sites": [["Ba", "2e", 0.2624, 0.25, 0.7546], ["Ba", "2e", 0.6778, 0.25, 0.5878], ["V", "2a", 0, 0, 0], ["V", "2e", 0.0484, 0.25, 0.3339], ["V", "2e", 0.4361, 0.25, 0.1711], ["O", "2e", 0.1934, 0.25, 0.0483], ["O", "2e", 0.2699, 0.25, 0.4577], ["O", "2e", 0.5516, 0.25, 0.0507], ["O", "2e", 0.8243, 0.25, 0.9357], ["O", "2e", 0.9228, 0.25, 0.4447], ["O", "4f", 0.0071, 0.0125, 0.2189], ["O", "4f", 0.498, 0.03, 0.2909], ["H", "2e", 0.7229, 0.25, 0.9731]], "relaxed_in": "r²SCAN+U (U = 1 eV on V)", "starting_structure": "a measured one from the Crystallography Open Database"}, "values": {"sites": {"Ba1": {"Vzz_1e21_V_per_m2": -14.4, "asymmetry": 0.36, "isotope": "137Ba", "quadrupole_coupling_size_MHz": 82.4, "highest_NQR_line_MHz": 42.1}, "Ba2": {"Vzz_1e21_V_per_m2": -6.83, "asymmetry": 0.5, "isotope": "137Ba", "quadrupole_coupling_size_MHz": 38.9, "highest_NQR_line_MHz": 20.3}, "V1": {"Vzz_1e21_V_per_m2": -6.51, "asymmetry": 0.77, "Vzz_axis": "at 74° to its shortest bond (to O)", "isotope": "51V", "quadrupole_coupling_size_MHz": 8.19, "highest_NQR_line_MHz": 1.64}, "V2": {"Vzz_1e21_V_per_m2": -1.29, "asymmetry": 0.34, "Vzz_axis": "at 15° to its shortest bond (to O)", "isotope": "51V", "quadrupole_coupling_size_MHz": 1.62, "highest_NQR_line_MHz": 0.343}, "V3": {"Vzz_1e21_V_per_m2": -2.04, "asymmetry": 0.32, "Vzz_axis": "at 36° to its shortest bond (to O)", "isotope": "51V", "quadrupole_coupling_size_MHz": 2.57, "highest_NQR_line_MHz": 0.545}, "O1": {"Vzz_1e21_V_per_m2": -3.53, "asymmetry": 0.68, "isotope": "17O", "quadrupole_coupling_size_MHz": 2.19, "highest_NQR_line_MHz": 0.611}, "O2": {"Vzz_1e21_V_per_m2": -2.2, "asymmetry": 0.06, "isotope": "17O", "quadrupole_coupling_size_MHz": 1.36, "highest_NQR_line_MHz": 0.408}, "O3": {"Vzz_1e21_V_per_m2": -1.8, "asymmetry": 0.96, "isotope": "17O", "quadrupole_coupling_size_MHz": 1.11, "highest_NQR_line_MHz": 0.296}, "O4": {"Vzz_1e21_V_per_m2": 9.09, "asymmetry": 0.33, "isotope": "17O", "quadrupole_coupling_size_MHz": 5.63, "highest_NQR_line_MHz": 1.65}, "O5": {"Vzz_1e21_V_per_m2": -1.17, "asymmetry": 0.74, "isotope": "17O", "quadrupole_coupling_size_MHz": 0.725, "highest_NQR_line_MHz": 0.2}, "O6": {"Vzz_1e21_V_per_m2": 3.0, "asymmetry": 0.58, "isotope": "17O", "quadrupole_coupling_size_MHz": 1.86, "highest_NQR_line_MHz": 0.526}, "O7": {"Vzz_1e21_V_per_m2": -1.92, "asymmetry": 0.89, "isotope": "17O", "quadrupole_coupling_size_MHz": 1.19, "highest_NQR_line_MHz": 0.32}, "H": {"Vzz_1e21_V_per_m2": 3.26, "asymmetry": 0.03, "isotope": "2H", "quadrupole_coupling_size_MHz": 0.225, "highest_NQR_line_MHz": 0.17}}}, "ground_state": {"method": "r²SCAN+U", "program": "dft", "energy_above_hull_meV_per_atom": 0, "magnetic_order": "antiferromagnetic"}, "notes_on_the_results": {"notes": ["By Löwdin's projections, V1's d orbitals hold 3.22 electrons, and dxy + dx²−y² − (dxz + dyz)/2 − dz² is −0.53, with z along the axis of Vzz; V2's d orbitals hold 3.27 electrons, and dxy + dx²−y² − (dxz + dyz)/2 − dz² is −0.11, with z along the axis of Vzz; V3's d orbitals hold 3.27 electrons, and dxy + dx²−y² − (dxz + dyz)/2 − dz² is −0.08, with z along the axis of Vzz. These counts move charge from anions to cations, so they compare only between sites with like neighbours, and to about 0.03 electron. A positive imbalance makes Vzz more positive, but uneven p orbitals, which aren't counted, often outweigh it.", "Where the asymmetry is near 1, Vzz's sign and axis say little.", "The remaining notes are on the crystal's structure and ground state.", "The electrons with a U may settle in several states, and this is the lowest that a search found in this cell."]}, "run_times": {"this_property": ["r²SCAN+U single point with electric field gradients (30 atoms, 100 k-points, spin-polarised): 96 s on 16 vCPUs (AMD EPYC).", "r²SCAN+U single point (30 atoms, 100 k-points, spin-polarised): 6.1 min on 16 vCPUs (Intel Xeon).", "Together these used 2.1 vCPU-hours."]}}